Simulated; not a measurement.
{"formula": "CaGe3S4", "space_group": "Cmcm", "property": "band gap under pressure", "method": {"name": "r²SCAN, from cells of slightly less and more volume with the shape and atoms relaxed, at 0 K", "program": "dft", "known_error": "In our tests of r²SCAN on nine mostly stiff crystals without moments, the gap's dE/d ln V was on average 1.0 eV from the measured one and its dE/dP 7 meV per GPa, though a soft crystal's error per GPa can be many times that."}, "caution": "Some of these results are doubtful; see the notes after them.", "structure": {"cell": {"a": 7.726, "b": 8.244, "c": 11.128}, "sites": [["Ca", "4c", 0, 0.2416, 0.25], ["Ge", "4c", 0, 0.7813, 0.25], ["Ge", "8e", 0.2794, 0, 0], ["S", "8f", 0, 0.2879, 0.5033], ["S", "8g", 0.2364, 0.9798, 0.25]], "relaxed_in": "r²SCAN", "starting_structure": "a calculated one from the Open Quantum Materials Database"}, "values": {"gap_slope_with_pressure_meV_per_GPa": -87.5, "gap_slope_with_log_volume_eV": 3.18, "least_direct_gap_slope_with_log_volume_eV": 3.18, "hydrostatic_bulk_modulus_GPa": 36.4}, "ground_state": {"method": "r²SCAN", "program": "dft", "energy_above_hull_meV_per_atom": 122, "band_gap_eV": 0.79, "magnetic_order": "none"}, "notes_on_the_results": {"notes": ["With 2% less and more volume (steps of 0.02 in ln V), and the shape and atoms relaxed, the pressure changes by +0.77 and −0.69 GPa, which is a bulk modulus of 36.4 GPa. Each 1% of volume changes a by 0.31%, b by 0.41% and c by 0.29%.", "The r²SCAN gap changes by −65 meV when squeezed and by +62 meV when stretched, so dE/d ln V is 3.18 eV and dE/dP is −87.5 meV per GPa.", "The gap stays direct, so the least direct gap has nearly the same slope.", "A small strain leads to a lower energy, so the structure may be unstable, and these results are for it with its symmetry kept.", "The remaining notes are on the crystal's structure and ground state.", "At its size, the gap in r²SCAN is typically 20 to 40% too narrow, by our tests, and can be under half the real one."]}, "run_times": {"this_property": ["r²SCAN relaxation in a fixed cell, 6 runs (16 atoms, 144 k-points): from 13 s (3 steps) to 17 s (5 steps) on 16 vCPUs (AMD EPYC), summing to 88 s.", "r²SCAN single point with band energies, 3 runs (16 atoms, 64 k-points, bands at 52 k-points): 10 to 11 s each on 16 vCPUs (AMD EPYC), summing to 32 s.", "Together these used 32 vCPU-minutes."]}}